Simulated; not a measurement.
{"formula": "MnFe3Te4", "space_group": "Cm", "property": "dielectric response", "method": {"name": "r²SCAN+U (U = 2.5 eV on Fe and 1.7 eV on Mn) finite displacements for the vibrations and the Born charges, by forces and Berry phases, and HSE06 perturbation theory for the electronic permittivity, at 0 K, in its magnetic order", "program": "dft", "known_error": "In our tests of this method on magnetic insulators in which HSE06 gave a value, most of them with a U, the electronic permittivity was typically 5% from the measured one (12 crystals, whose mean errors reached 10%), and the static one typically 7% (15, many measured at room temperature, whose mean errors reached 21%)."}, "notes": ["Perturbation theory here doesn't take r²SCAN with spin, so the electronic permittivity is HSE06's, on the same structure.", "The indices and the reflectance, at normal incidence, hold well below the gap and above the vibrations, and the polarisability is by Clausius and Mossotti's relation. A single permittivity is a mean over directions, and the single index and the reflectance follow from the mean electronic permittivity. The principal indices are listed lowest first, and the birefringence is their spread.", "Tensors have x along a and y in the plane of a and b, and a Born tensor is that of the atom at its site's listed position, with a row for each direction of the field. An element's sites are numbered in the structure's order.", "The listed frequencies are harmonic, at Γ and transverse, with each degenerate set given once. Stability away from Γ wasn't calculated.", "The static permittivity is for a cell that keeps its shape, so it leaves out any part from a piezoelectric strain.", "The values leave out spin–orbit coupling.", "The remaining notes are on the crystal's structure and ground state.", "r²SCAN's large moments can open a gap in a chalcogenide or pnictide of Fe, Co or Ni that is really a metal, as FeSe is, though a real gap may also be over twice as wide.", "r²SCAN can choose the wrong magnetic order, or give one to a crystal that really has none."], "caution": "Some of these results are doubtful; see the notes after them.", "structure": {"cell": {"a": 8.335, "b": 8.451, "c": 6.155, "beta": 91.94}, "sites": [["Mn", "2a", 0, 0, 0], ["Fe", "2a", 0.0187, 0, 0.5086], ["Fe", "4b", 0.2696, 0.2561, 0.0052], ["Te", "2a", 0.2694, 0, 0.2554], ["Te", "2a", 0.7511, 0, 0.2734], ["Te", "4b", 0.0135, 0.2598, 0.742]], "relaxed_in": "r²SCAN", "starting_structure": "a guess, made by putting other elements into a known structure and scaling its cell"}, "values": {"static_permittivity": 9.15, "electronic_permittivity": 7.31, "ionic_permittivity": 1.84, "refractive_index": 2.7, "principal_refractive_indices": [2.596, 2.751, 2.76], "birefringence": 0.165, "reflectance_below_the_gap": 0.212, "electronic_polarisability_Å3_per_formula_unit": 38.5, "static_permittivity_tensor": [[9.41, 0, 0.13], [0, 9.61, 0], [0.13, 0, 8.42]], "electronic_permittivity_tensor": [[7.62, 0, 0.06], [0, 7.57, 0], [0.06, 0, 6.74]], "born_charges_e": [{"site": "Mn", "mean": 1.28, "tensor": [[1.33, 0, -0.02], [0, 1.34, 0], [-0.05, 0, 1.15]]}, {"site": "Fe1", "mean": 1.8, "tensor": [[1.45, 0, 0.04], [0, 1.43, 0], [0.13, 0, 2.52]]}, {"site": "Fe2", "mean": 1.59, "tensor": [[1.72, 0.57, 0.01], [0.56, 1.89, 0.02], [0.05, 0, 1.17]]}, {"site": "Te1", "mean": -1.53, "tensor": [[-1.09, 0, 0.49], [0, -2.05, 0], [0.3, 0, -1.44]]}, {"site": "Te2", "mean": -1.68, "tensor": [[-1.61, 0, -0.06], [0, -1.76, 0], [-0.29, 0, -1.66]]}, {"site": "Te3", "mean": -1.53, "tensor": [[-1.76, -0.02, -0.23], [-0.13, -1.37, -0.33], [-0.1, -0.3, -1.46]]}], "infrared_active_frequencies_cm-1": [50, 53, 80, 81, 85, 122, 122, 126, 146, 148, 152, 171, 174, 178, 183, 186, 188, 214, 215, 219], "permittivity_that_each_adds": [0.01, 0.0, 0.0, 0.0, 0.01, 0.0, 0.01, 0.0, 0.16, 0.15, 0.13, 0.01, 0.09, 0.38, 0.38, 0.08, 0.29, 0.04, 0.06, 0.03], "other_optical_frequencies_cm-1": [48], "highest_polar_longitudinal_frequency_cm-1": 222}, "ground_state": {"method": "r²SCAN", "program": "dft", "energy_above_hull_meV_per_atom": 107, "magnetic_order": "antiferromagnetic", "kind_of_order_is_decided_in_this_method": false}, "notes_on_the_results": {"notes": ["In r²SCAN the gap is under 0.3 eV, so the crystal was relaxed again in r²SCAN+U, with a U of 2.5 eV on Fe and 1.7 eV on Mn. These results are for that crystal, and the structure that is given is the one from which it began. The new cell is 10.0% larger, and its gap on the k-mesh is 1.19 eV.", "Of the 1.84 that the ions add to the mean permittivity, 0.38 comes from the vibration at 178 cm⁻¹ (kinetic energy 70% Fe and 30% Te), 0.38 from that at 183 cm⁻¹ (71% Fe and 27% Te) and 0.29 from that at 188 cm⁻¹ (68% Fe and 23% Te). The lowest vibration that adds 0.1 or more is at 146 cm⁻¹ (47% Mn and 46% Fe), and adds 0.16. The polar vibrations' mean frequency, weighted by what each adds and taken over inverse squares, is 173 cm⁻¹. That leaves out those under 146 cm⁻¹, which together add only 0.03.", "The lowest optical vibration's kinetic energy is 64% Te and 36% Fe, and the highest one's 42% Fe, 38% Mn and 20% Te.", "In r²SCAN+U the crystal relaxed again to a volume 10% larger than the given structure's. So the given structure's own values may differ.", "Where the gap without exact exchange is narrow or closed, as it is here, HSE06's electronic permittivity can be far off.", "For comparison, the crystal was relaxed again and calculated wholly in PBEsol, with a U of 3.5 eV on Fe and 3.9 eV on Mn. Against the new cell's, its volume there is 6.9% smaller. Its gap on the k-mesh is then 0.68 eV. That gives a mean electronic permittivity of 10.20 and a static one of 12.1, with the lowest vibration at 43 cm⁻¹. That relaxation, and any run in PBEsol with phonons or Berry phases, count in this record's times, but not in its values.", "The remaining notes are on the crystal's structure and ground state.", "The crystal's relaxation began in space group P-43m with 8 atoms in the primitive cell, and didn't keep that symmetry.", "The magnetic order is undecided, since the states that were compared may fill their orbitals differently."]}, "run_times": {"this_property": ["r²SCAN+U single point, 4 runs (16 atoms, spin-polarised): from 13 s (12 k-points, light settings) to 45 s (24 k-points) on 4 vCPUs (AMD EPYC), summing to 90 s.", "r²SCAN+U single point (16 atoms, 90 k-points, spin-polarised): 39 s on 16 vCPUs (AMD EPYC).", "r²SCAN+U search for the lowest filling of the orbitals, 2 runs (16 atoms, 8 k-points, spin-polarised, light settings): 27 to 94 s each on 4 vCPUs (AMD EPYC).", "r²SCAN+U relaxation (16 atoms, 54 k-points, spin-polarised, 6 steps): 68 s on 16 vCPUs (Intel Xeon).", "r²SCAN+U single point with band energies, 3 runs (16 atoms, 90 k-points, spin-polarised): from 30 s (bands at 10 k-points) to 73 s (bands at 74 k-points) on 16 vCPUs (AMD EPYC), summing to 2.3 min.", "r²SCAN+U finite-difference Γ-point phonons with their ground state (16 atoms, 54 k-points, spin-polarised): 20 min on 16 vCPUs (AMD EPYC).", "r²SCAN+U single point with Berry-phase polarisation, 29 runs (16 atoms, 150 k-points, spin-polarised): 55 s to 4.7 min each on 16 vCPUs, summing to 74 min.", "HSE06 single point (16 atoms, 16 k-points, spin-polarised): 50 min on 16 vCPUs (AMD EPYC).", "HSE06 DFPT permittivity and Born charges with their ground state (16 atoms, 16 k-points, further k-points of its own for the field's response, spin-polarised): 54 min on 32 vCPUs (Intel Xeon).", "PBEsol+U single point, 4 runs (16 atoms, spin-polarised): from 9 s (16 k-points, light settings) to 24 s (24 k-points) on 4 vCPUs (AMD EPYC), summing to 58 s.", "PBEsol+U single point, 2 runs (16 atoms, spin-polarised): 47 s (128 k-points) and 79 s (90 k-points) on 16 vCPUs.", "PBEsol+U search for the lowest filling of the orbitals, 2 runs (16 atoms, 8 k-points, spin-polarised, light settings): 22 to 52 s each on 4 vCPUs (AMD EPYC).", "PBEsol+U relaxation (16 atoms, 54 k-points, spin-polarised, 6 steps): 35 s on 16 vCPUs (AMD EPYC).", "PBEsol+U single point with band energies, 2 runs (16 atoms, 90 k-points, spin-polarised): 39 s (bands at 32 k-points) and 2.8 min (bands at 121 k-points) on 16 vCPUs.", "PBEsol+U DFPT Γ-point phonons, permittivity and Born charges with their ground state (16 atoms, 90 k-points, 384-point k-mesh for the field's response in a reduced basis, spin-polarised): 3.1 h on 32 vCPUs (Intel Xeon).", "Together these used 168 vCPU-hours."]}}